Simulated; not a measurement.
{"formula": "C5H16Cl2O9P2Zn", "space_group": "P-1", "property": "spin–orbit splittings at the band edges", "method": {"name": "r²SCAN with spin–orbit coupling", "program": "dft", "known_error": "In our tests on 11 semiconductors with no atom heavier than tellurium, r²SCAN's split-off energies were typically 5% under the measured ones (in Carrier and Wei, arXiv:cond-mat/0403409), while its gaps are usually too narrow, and its spin splittings have had only one test against measurement (Sakano et al., arXiv:1205.3005)."}, "notes": ["The bands, and so the gap, were made self-consistent with spin–orbit coupling, with no atom moved.", "The crystal has an inversion, which with time reversal keeps every level twofold, so no band's spins are split.", "Coordinates of k are in the reciprocal axes of the conventional cell.", "The remaining notes are on the crystal's structure and ground state.", "The gap in r²SCAN+rVV10 is typically 20 to 30% too narrow, by our tests."], "values": {"r²SCAN_gap_without_the_coupling_eV": 5.07, "r²SCAN_gap_with_the_coupling_eV": 5.07, "valence_top_at": "zone-boundary point k = (0.5, 0.5, −0.5)", "conduction_bottom_at": "Γ", "valence_spin_splitting_meV": 0, "valence_spin_splitting_coefficient_α_eV_Å": 0, "conduction_spin_splitting_meV": 0, "conduction_spin_splitting_coefficient_α_eV_Å": 0}, "structure": {"cell": {"a": 7.259, "b": 8.28, "c": 11.624, "alpha": 95.6, "beta": 98.31, "gamma": 92.41}, "sites": [["Zn", "1a", 0, 0, 0], ["Zn", "1e", 0.5, 0.5, 0], ["H", "2i", 0.0118, 0.3092, 0.1524], ["H", "2i", 0.0593, 0.2509, 0.3593], ["H", "2i", 0.0811, 0.4612, 0.4071], ["H", "2i", 0.1536, 0.5899, 0.7723], ["H", "2i", 0.2529, 0.3703, 0.3314], ["H", "2i", 0.2376, 0.6787, 0.4989], ["H", "2i", 0.3128, 0.0174, 0.1461], ["H", "2i", 0.2972, 0.5545, 0.1685], ["H", "2i", 0.3279, 0.1737, 0.0871], ["H", "2i", 0.3312, 0.7807, 0.9295], ["H", "2i", 0.3668, 0.9666, 0.5398], ["H", "2i", 0.4136, 0.6199, 0.6072], ["H", "2i", 0.477, 0.6674, 0.1922], ["H", "2i", 0.4783, 0.8049, 0.0411], ["H", "2i", 0.4736, 0.6928, 0.4778], ["H", "2i", 0.462, 0.0919, 0.3486], ["C", "2i", 0.0056, 0.599, 0.7773], ["C", "2i", 0.1041, 0.3698, 0.3373], ["C", "2i", 0.1097, 0.1784, 0.7404], ["C", "2i", 0.3798, 0.7064, 0.5432], ["C", "2i", 0.3989, 0.8777, 0.6022], ["P", "2i", 0.0611, 0.3159, 0.8687], ["P", "2i", 0.2715, 0.0231, 0.789], ["O", "2i", 0.0576, 0.7832, 0.0659], ["O", "2i", 0.0676, 0.556, 0.1902], ["O", "2i", 0.1835, 0.9451, 0.8806], ["O", "2i", 0.2384, 0.105, 0.1183], ["O", "2i", 0.2414, 0.3939, 0.9308], ["O", "2i", 0.2638, 0.8883, 0.6825], ["O", "2i", 0.4314, 0.5556, 0.1659], ["O", "2i", 0.4505, 0.7418, 0.9632], ["O", "2i", 0.4635, 0.105, 0.8212], ["Cl", "2i", 0.107, 0.9186, 0.3312], ["Cl", "2i", 0.2096, 0.2915, 0.6383]], "relaxed_in": "r²SCAN+rVV10", "starting_structure": "a measured one from the Crystallography Open Database"}, "ground_state": {"method": "r²SCAN+rVV10", "program": "dft", "energy_above_hull_meV_per_atom": 146, "magnetic_order": "none"}, "notes_on_the_results": {"notes": ["Without the coupling, neither edge is a threefold level that lies clear of the other bands, so no split-off energy is given."]}, "run_times": {"this_property": ["r²SCAN single point, 2 runs (70 atoms): 10 s (18 k-points) and 23 s (60 k-points) on 16 vCPUs (AMD EPYC).", "r²SCAN single point with band energies, 2 runs (70 atoms, 18 k-points): 30 s (bands at 65 k-points) and 33 s (bands at 61 k-points) on 16 vCPUs (AMD EPYC).", "r²SCAN+SOC single point with band energies (70 atoms, 18 k-points, with a search for the band edges over many further k-points): 44 s on 16 vCPUs (AMD EPYC).", "Together these used 37 vCPU-minutes."]}}